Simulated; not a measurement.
{"formula": "Rb2TiPoSe2", "space_group": "C2/m", "property": "electric field gradients and quadrupole couplings", "method": {"name": "r²SCAN+rVV10", "program": "dft", "known_error": "In our tests on 74 crystals, 83 quadrupole couplings of various elements lay typically 10% from the measured ones, and within 25% four times in five, though small ones can be far off."}, "notes": ["The gradients are for atoms at rest. Vzz is the tensor's principal value of largest size. A coupling is the size of eQVzz/h, for the isotope's tabulated quadrupole moment Q (Stone, IAEA, INDC(NDS)-0833, 2021). A site's number counts its element's sites in the structure's order.", "Spin–orbit coupling is left out, which can move the gradients at and beside Po. In our tests it moved some heavy elements' by next to nothing, and Bi's in Bi₂Se₃ by over half.", "We haven't compared a gradient at Po with measurement, so the known error doesn't cover it.", "The remaining notes are on the crystal's structure and ground state.", "Nearly all the compounds of Po from which the hull is built are copies of like elements' compounds, so a missing competing phase is likelier than usual.", "The ground state's two gaps alone don't show whether spin–orbit coupling has inverted the bands.", "Without spin–orbit coupling, the gap in r²SCAN+rVV10 of a compound of Pb, Bi or Po can be far wider than the real one, as it is in PbTe and Bi₂Te₃.", "With spin–orbit coupling a gap in r²SCAN+rVV10 is usually too narrow, unless the bands are inverted, so it needn't be nearer the real one than the gap without."], "values": {"sites": {"Rb1": {"Vzz_1e21_V_per_m2": 2.58, "asymmetry": 0.2, "isotope": "87Rb", "quadrupole_coupling_size_MHz": 8.31, "highest_NQR_line_MHz": 4.18}, "Rb2": {"Vzz_1e21_V_per_m2": -2.22, "asymmetry": 0.55, "isotope": "87Rb", "quadrupole_coupling_size_MHz": 7.16, "highest_NQR_line_MHz": 3.76}, "Ti": {"Vzz_1e21_V_per_m2": 3.86, "asymmetry": 0.52, "Vzz_axis": "along b", "isotope": "49Ti", "quadrupole_coupling_size_MHz": 23.1, "highest_NQR_line_MHz": 4.8}, "Po": {"Vzz_1e21_V_per_m2": -13.5, "asymmetry": 0.67}, "Se1": {"Vzz_1e21_V_per_m2": -4.13, "asymmetry": 0.65}, "Se2": {"Vzz_1e21_V_per_m2": 5.28, "asymmetry": 0.66}}}, "structure": {"cell": {"a": 14.235, "b": 7.315, "c": 10.369, "beta": 124.34}, "sites": [["Rb", "4i", 0.0751, 0, 0.3589], ["Rb", "4i", 0.2869, 0, 0.1553], ["Ti", "4i", 0.3837, 0, 0.8244], ["Po", "4i", 0.3891, 0, 0.5743], ["Se", "4g", 0, 0.2487, 0], ["Se", "4i", 0.2006, 0, 0.7677]], "relaxed_in": "r²SCAN+rVV10", "starting_structure": "a guess, made by putting other elements into another crystal's structure, with its cell estimated from like compounds, by learned potentials and a fit to DFT's volumes"}, "ground_state": {"method": "r²SCAN+rVV10", "program": "dft", "energy_above_hull_meV_per_atom": 21, "magnetic_order": "none"}, "notes_on_the_results": {"notes": ["The remaining notes are on the crystal's structure and ground state.", "The crystal's relaxation began in space group P-1 with 12 atoms in the primitive cell, and ended within 0.03 Å of the higher symmetry of space group C2/m."]}, "run_times": {"this_property": ["r²SCAN+rVV10 single point with electric field gradients (12 atoms, 100 k-points): 27 s on 16 vCPUs (Intel Xeon)."]}}